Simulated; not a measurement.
{"formula": "Pd3In7", "space_group": "Im-3m", "property": "phonon-limited electrical resistivity", "method": {"name": "Harmonic phonons and their coupling to the electrons by linear response in r²SCAN, without spin–orbit coupling, and then the Boltzmann equation, whose result our own script scales to the converged plasma energy", "program": "dft", "known_error": "In our tests it gave 0.35 to 1.6 times the measured resistivities of 37 compounds, and typically 0.85 times."}, "notes": ["The mesh of phonons stands for a supercell 16 Å wide. The electrons' smearing of 0.4 eV, with which the phonons were calculated, can hide a weak charge-density wave. For the sums over the Fermi surface, the phonons and their coupling were interpolated onto a much denser mesh.", "The wire is a square one along an edge of the cubic cell, whose walls scatter every electron diffusely. Wires in other directions may differ: in our two tests on cubic metals, they gave up to 7% more in NiAl, and about twice as much in ReO₃.", "In our tests on 20 superconductors, λ in r²SCAN was typically 1.5 times the value inferred from experiment."], "caution": "Some of these results are doubtful; see the notes after them.", "values": {"resistivity_300K_microohm_cm": 13, "resistivity_rise_300K_percent_per_K": 0.34, "resistivity_77K_microohm_cm": 2.7, "resistivity_of_8nm_wire_along_best_of_three_axes_300K_microohm_cm": 43, "current_weighted_mean_free_path_300K_nm": 17, "drude_lifetime_300K_fs": 16, "electronic_thermal_conductivity_by_wiedemann_franz_300K_W_per_m_K": 58, "plasma_energy_eV": 4.9, "root_mean_square_fermi_speed_1e6_m_per_s": 0.99, "states_of_both_spins_at_fermi_level_per_eV_per_atom": 0.2, "electron_phonon_coupling_lambda": 0.26, "transport_electron_phonon_coupling": 0.26, "phonon_energy_below_which_half_of_the_transport_coupling_lies_meV": 9.3, "phonon_energy_below_which_half_of_the_resistivity_at_77K_lies_meV": 8.4}, "structure": {"cell": {"a": 9.502}, "sites": [["Pd", "12e", 0.3482, 0, 0], ["In", "12d", 0.25, 0, 0.5], ["In", "16f", 0.1618, 0.1618, 0.1618]], "relaxed_in": "r²SCAN", "starting_structure": "a calculated one from the Materials Project"}, "ground_state": {"method": "r²SCAN", "program": "dft", "energy_above_hull_meV_per_atom": 0, "magnetic_order": "none"}, "notes_on_the_results": {"notes": ["In μΩ cm, the resistivity is 1207 times the transport coupling, λ_tr, over the square of the plasma energy in eV, times 0.98 for how fully 300 K excites the phonons, and times 1.00 for the rest: the current favours the states that scatter least, and the bands change within kT of the Fermi level. The rise with temperature and the value at 77 K are by Ziman's formula, which at 77 K lay 10 to 80% above the full Boltzmann equation in our tests.", "The mean free path isn't scaled to the converged plasma energy, and its convergence with the mesh for the Fermi surface wasn't checked. With an eighth of the points on the mesh for the Fermi surface, the resistivity comes out within 1%, and the wire's differs by 1%. The full mesh's density of states is within 3% of the converged one. The phonons' own mesh wasn't refined."]}, "run_times": {"this_property": ["r²SCAN single point, 2 runs (20 atoms): 8 s (3×3×3 k-mesh) and 34 s (6×6×6 k-mesh) on 4 vCPUs (Intel Xeon).", "r²SCAN relaxation (20 atoms, 5×5×5 k-mesh, 2 steps): 8 s on 16 vCPUs (AMD EPYC).", "r²SCAN DFPT electron–phonon coupling with its ground state, Boltzmann resistivity and Eliashberg equations (20 atoms, 4×4×4 k-mesh, 2×2×2 q-mesh, 10×10×10 fine k- and q-mesh): 19 min on 60 vCPUs (Intel Xeon).", "Together these used 20 vCPU-hours."]}}